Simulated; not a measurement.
{"formula": "SrCu2S2", "space_group": "Fddd", "property": "spin–orbit splittings at the band edges", "method": {"name": "r²SCAN with spin–orbit coupling", "program": "dft", "known_error": "In our tests on 11 semiconductors with no atom heavier than tellurium, r²SCAN's split-off energies were typically 5% under the measured ones (in Carrier and Wei, arXiv:cond-mat/0403409), while its gaps are usually too narrow, and its spin splittings have had only one test against measurement (Sakano et al., arXiv:1205.3005)."}, "notes": ["The bands, and so the gap, were made self-consistent with spin–orbit coupling, with no atom moved.", "The crystal has an inversion, which with time reversal keeps every level twofold, so no band's spins are split.", "The remaining notes are on the crystal's structure and ground state.", "r²SCAN puts Cu's and Ag's filled d levels too high, so such a compound's gap is typically 0.6 to 1.1 eV too narrow, and can close."], "caution": "The crystal's structure or ground state is in some doubt; see the notes after the results.", "values": {"r²SCAN_gap_without_the_coupling_eV": 1.2, "r²SCAN_gap_with_the_coupling_eV": 1.19, "valence_top_at": "Γ", "conduction_bottom_at": "Γ", "valence_spin_splitting_meV": 0, "valence_spin_splitting_coefficient_α_eV_Å": 0, "conduction_spin_splitting_meV": 0, "conduction_spin_splitting_coefficient_α_eV_Å": 0}, "structure": {"origin_choice": 2, "cell": {"a": 7.797, "b": 9.627, "c": 10.077}, "sites": [["Sr", "8a", 0.125, 0.125, 0.125], ["Cu", "16f", 0.125, 0.4968, 0.125], ["S", "16g", 0.125, 0.125, 0.4177]], "relaxed_in": "r²SCAN", "starting_structure": "a calculated one from the Alexandria database"}, "ground_state": {"method": "r²SCAN", "program": "dft", "energy_above_hull_meV_per_atom": 82, "magnetic_order": "none"}, "notes_on_the_results": {"notes": ["Without the coupling, neither edge is a threefold level that lies clear of the other bands, so no split-off energy is given.", "The remaining notes are on the crystal's structure and ground state.", "Another structure of this formula, one built by analogy in space group Pnma, lies 71 meV per atom below the crystal."]}, "run_times": {"this_property": ["r²SCAN+SOC single point with band energies (10 atoms, 4×4×4 k-mesh, with a search for the band edges over many further k-points): 9 s on 16 vCPUs (AMD EPYC)."]}}